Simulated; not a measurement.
{"formula": "C15H14N2OS2", "space_group": "P-1", "property": "Bader charges", "method": {"name": "r²SCAN+rVV10, with Bader's analysis of the density", "program": "our DFT code", "known_error": "In our tests on over 100 crystals, our DFT code's and VASP's mean charges of an element differed by 0.01 e in the median, and by about 0.3 e at most, in perchlorates, where our DFT code's match a calculation with all the electrons."}, "notes": ["Sites are numbered by element in the order of the structure's list, and are given only where an element's atoms differ by 0.05 e or more.", "A Bader charge is not an oxidation state: in a salt it's usually smaller, and in an alloy it also counts how the atoms share the space.", "Our own script averages the atoms' charges, and gives any maximum of the density on a bond between two like atoms of a non-metal or metalloid to those atoms.", "The remaining notes are on the crystal's structure and ground state.", "In a crystal of molecules, the gap in r²SCAN+rVV10 was typically 35 to 45% narrower than by G₀W₀ in our tests."], "structure": {"cell": {"a": 5.794, "b": 9.259, "c": 13.062, "alpha": 95.84, "beta": 91.79, "gamma": 91.66}, "sites": [["C", "2i", 0.0115, 0.2516, 0.0981], ["C", "2i", 0.0382, 0.0864, 0.7165], ["C", "2i", 0.0689, 0.5465, 0.1648], ["C", "2i", 0.1107, 0.5338, 0.7989], ["C", "2i", 0.1029, 0.8108, 0.4684], ["C", "2i", 0.1176, 0.2267, 0.5739], ["C", "2i", 0.1407, 0.6816, 0.8323], ["C", "2i", 0.1646, 0.3845, 0.4045], ["C", "2i", 0.1862, 0.1744, 0.667], ["C", "2i", 0.1823, 0.95, 0.3259], ["C", "2i", 0.1917, 0.3326, 0.062], ["C", "2i", 0.2204, 0.4796, 0.0955], ["C", "2i", 0.2504, 0.8985, 0.418], ["C", "2i", 0.3242, 0.7638, 0.7848], ["C", "2i", 0.4145, 0.0184, 0.1833], ["H", "2i", 0.0054, 0.8638, 0.9263], ["H", "2i", 0.0073, 0.4418, 0.4235], ["H", "2i", 0.0915, 0.049, 0.7891], ["H", "2i", 0.0921, 0.6612, 0.1898], ["H", "2i", 0.1217, 0.289, 0.3507], ["H", "2i", 0.1639, 0.7711, 0.5391], ["H", "2i", 0.2279, 0.4843, 0.7435], ["H", "2i", 0.2842, 0.4554, 0.3687], ["H", "2i", 0.3087, 0.28, 0.0078], ["H", "2i", 0.356, 0.2044, 0.7015], ["H", "2i", 0.3605, 0.5436, 0.0675], ["H", "2i", 0.3842, 0.8974, 0.9213], ["H", "2i", 0.4236, 0.9237, 0.4495], ["H", "2i", 0.4208, 0.1276, 0.3231], ["O", "2i", 0.382, 0.729, 0.6961], ["N", "2i", 0.3397, 0.0413, 0.2792], ["N", "2i", 0.4229, 0.8822, 0.845], ["S", "2i", 0.3184, 0.3366, 0.5171], ["S", "2i", 0.3293, 0.8777, 0.0981]], "relaxed_in": "r²SCAN+rVV10", "starting_structure": "a measured one from the Crystallography Open Database"}, "values": {"mean_charges_e": {"C": 0.13, "H": 0.13, "O": -1.21, "N": -1.33, "S": 0.04}, "charges_of_unlike_sites_e": {"C1": -0.05, "C2": -0.01, "C3": -0.02, "C4": -0.03, "C5": 0.0, "C6": -0.19, "C7": -0.04, "C8": -0.14, "C9": -0.02, "C10": 0.36, "C11": -0.03, "C12": -0.04, "C13": -0.02, "C14": 1.46, "C15": 0.74, "H1": 0.06, "H2": 0.07, "H3": 0.07, "H4": 0.09, "H5": 0.05, "H6": 0.09, "H7": 0.08, "H8": 0.08, "H9": 0.07, "H10": 0.06, "H11": 0.05, "H12": 0.48, "H13": 0.06, "H14": 0.51, "S1": 0.1, "S2": -0.02}, "mean_basin_volumes_Å3": {"C": 10.5, "H": 5.9, "O": 17.4, "N": 13.0, "S": 28.6}}, "ground_state": {"method": "r²SCAN+rVV10", "program": "our DFT code", "energy_above_hull_meV_per_atom": 176, "magnetic_order": "none"}, "notes_on_the_results": {"notes": ["The basins leave out 2% of the cell, where the density is under 0.001 electrons per bohr³.", "The remaining notes are on the crystal's structure and ground state.", "Its volume ends 7% smaller than in the measured structure from which it began. The calculation leaves out thermal and zero-point expansion."]}, "run_times": {"this_property": ["Our DFT code, r²SCAN+rVV10 single point with Bader charges (68 atoms, 60 k-points): 42 s on 16 vCPUs (AMD EPYC)."]}}